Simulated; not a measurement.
{"formula": "Pd6Al2P", "space_group": "P-62m", "property": "optical response and colour of a metal", "method": {"name": "r²SCAN", "program": "dft", "known_error": "In our tests on 21 metals, its reflectance near 633 nm missed the measured one by 4 percentage points in the median, but by 19 to 28 in copper, TiN and AuAl₂, and in an earlier test by 38 in VN."}, "notes": ["The spectrum is that of independent particles, without local fields or spin–orbit coupling. The free electrons' damping isn't calculated, but taken as 0.1 eV. The transitions between bands are smeared by 0.1 eV, and their lifetimes, which would smooth peaks and dips, are left out.", "A reflectance is a flat surface's at normal incidence, and the colour is that of its mirror reflection in daylight. They and ε are means over polarisations. The film is free-standing and has that mean ε, and the sunlight is AM1.5G. The sphere is far smaller than the wavelength, and a value for a range is a mean over photon energy.", "The lowest plasmon is taken as the first energy at which ε₁ rises through zero with an ε₂ under 2, or under 5 if that zero is sharp. The strongest peak of energy loss can lie far higher. Over 8 eV ε₁ often grazes zero, so the plasmon can be many eV wide, and another zero could have counted. Its energy hasn't been tested against measurement."], "structure": {"cell": {"a": 6.72, "c": 3.313}, "sites": [["Pd", "3f", 0.2556, 0, 0], ["Pd", "3g", 0.601, 0, 0.5], ["Al", "2c", "1/3", "2/3", 0], ["P", "1b", 0, 0, 0.5]], "relaxed_in": "r²SCAN", "starting_structure": "a guess, made by putting other elements into another crystal's structure, and relaxing or resizing it with learned potentials"}, "values": {"unscreened_plasma_energy_of_free_electrons_eV": 4.4, "least_unscreened_plasma_energy_over_polarisations_eV": 3.84, "polarisation_of_plasmon_and_onset": "along c", "lowest_plasmon_eV": 16.04, "interband_onset_eV": null, "reflectance_percent": {"450 nm": 52, "550 nm": 61, "633 nm": 53, "650 nm": 51}, "permittivity_at_633_nm": {"ε1": 8.6, "ε2": 25}, "interband_ε2": {"0.5 eV": 48, "0.75 eV": 41, "1 eV": 22, "1.25 eV": 16, "1.5 eV": 15, "2 eV": 27, "3 eV": 10, "5 eV": 6.4}, "colour_CIELAB": {"L*": 82, "a*": -7, "b*": 6, "C*": 9}, "sunlight_absorbed_by_an_opaque_piece_percent": 43, "daylight_through_a_10_nm_film_percent": 18, "width_of_hyperbolic_range_eV": 0.0, "absorption_of_a_small_sphere_in_water_um2_per_um3": {"400 to 700 nm": 17, "700 to 1350 nm": 6.8}, "mean_interband_ε2_from_800_to_2500_nm": 27}, "ground_state": {"method": "r²SCAN", "program": "dft", "energy_above_hull_meV_per_atom": 6, "magnetic_order": "none"}, "notes_on_the_results": {"notes": ["The free electrons' plasma energy is 4.40 eV (3.8 across c and 5.3 along c). The plasmon is given for light polarised along c, where the crystal conducts best. That polarisation's ε₁ first rises through zero at 1.50 eV, but with an ε₂ of 11 that is too damped to count as a plasmon. The lowest zero that is sharp, or has little loss, is the plasmon at 16.04 eV.", "Up to 8 eV, the mean ε₂ of the transitions between bands has a local peak of 29 at 2.1 eV. For light polarised along c, the ε₂ of the transitions between bands is already over 1 at 0.3 eV, the lowest energy that is looked at, so no onset is given. A clear window, in which it stays under 1 just above the plasmon, is looked for only where the plasmon lies under 5 eV.", "At 633 nm, depending on the polarisation, it reflects 56% across c and 47% along c, a contrast of 9 points.", "Between 0.5 and 5 eV, a small sphere of it in water absorbs with its most prominent peak at 1.40 eV, where its cross-section for each volume is 9.4 μm² per μm³ and ε is −3.3 + 11i for the polarisation that absorbs most. By 5 eV that cross-section has risen further, to 62. The sphere's plasmon needs ε₁ near −3.5 and a small ε₂.", "From 3.25 eV to 4.40 eV, ε₁ is negative for one polarisation and positive for another, and that is the widest of several such stretches. But to count as hyperbolic it has to be larger in size than ε₂ in both, and no such range is 0.05 eV wide. Within that stretch it comes nearest at 3.33 eV, where ε is −1.3 + 9.1i across c and 0.88 + 6.4i along c."]}, "run_times": {"this_property": ["r²SCAN single point with independent-particle optics (9 atoms, 637 k-points, 132 bands, k·p interpolation between the k-points): 2.2 min on 4 vCPUs (AMD EPYC)."]}}